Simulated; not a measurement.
{"series": "A molecule breaks one of a surface atom's bonds (the etchant: F₂; the proton's relay: none; the surface: Ge(100)-(2×1), with one H on each dimer atom; the site: 1; the atom's end groups at first: F; the kind of bond: one to the solid; the earlier steps' gas: HF)", "what_changes": "the number of earlier steps on that atom, and where an atom has unlike bonds the one that breaks", "about": "These values are gathered from the members' own records, and the series may have further members that aren't given here. A pair of members is compared in the methods that have both. The methods disagree on it if two put it in opposite orders, each by more than any stated margin, and it's otherwise too close to tell if one is within that margin. Signs are counted likewise. A percentage is null where the mean size is within the margin. Agreement between methods doesn't show that they're right.", "quantities": [{"quantity": "the reaction energy, in eV", "methods_and_checks": ["Plane-wave PAW DFT on slabs in VASP 6.6.1, with no zero-point terms. A learned potential proposed the structures, r²SCAN+rVV10 converged them, and any other method is a single point on those. Where 17 saddles from the same search were set against experiments, mostly for small molecules on silicon and metals, r²SCAN+rVV10's energy from the gas was off by 0.38 eV on average (70% of their mean size), and too low in 16. Against seven measured activation energies of eliminations from silanes, halodisilanes and germanes in the gas, r²SCAN+rVV10 with zero-point terms was off by 0.18 eV on average (8%), and missed our mark on the changes between like reactions (0.28 eV off, or about 100% of their mean size). On those molecules ωB97M-V (7%) and CCSD(T) (5%) met our marks. The highest step of one atom's removal didn't predict the measured activation energies of eight whole etches of Si and SiO₂, and missed our mark. Three of those, all by halogens or their atoms, had a stage for which no path to a stable product was found, and the other five were off by 0.8 eV on average (about 80%). These checks, and any counts of repeated searches, are from calculations in our DFT code, another code. The quickest 26 of 28 steps that were searched afresh in both codes had the same sort of outcome, though in one a search found only a part of the path. Their r²SCAN+rVV10 barriers and other energies differed by a mean 0.018 eV (under 2%), and by at most 0.05 eV but for two reaction energies (0.13 and 0.28 eV), whose searches probably found different products. The other 2 weren't compared. RPBE has no dispersion term, so can put a state that dispersion binds, as it does a large adsorbed molecule, far too high. The methods' agreement is therefore also counted without it."], "members": [{"member": "0, (*Ge)₂(*GeH)GeF, bond to *Ge (a back bond)", "note": "Its own record lists a doubt. A search for the etchant's first reaction there has a record of its own.", "r²SCAN+rVV10": -5.99, "HSE06-D3(BJ)": -5.69, "rev-vdW-DF2": -5.66, "RPBE": -5.1}, {"member": "0, (*Ge)₂(*GeH)GeF, bond to *GeH (a dimer bond)", "note": "Its own record lists a doubt. A search for the etchant's first reaction there has a record of its own.", "r²SCAN+rVV10": -6.67, "HSE06-D3(BJ)": -6.44, "rev-vdW-DF2": -6.29, "RPBE": -5.65}, {"member": "1, (*Ge)₂GeF₂, bond to *Ge (a back bond)", "note": "Its own record lists a doubt. A search for the etchant's first reaction there has a record of its own. It's to the lowest product found. The first search's product gives -6.17 eV in r²SCAN+rVV10. In the lowest product one of the etchant's atoms bridges two others.", "r²SCAN+rVV10": -6.36, "HSE06-D3(BJ)": -6.07, "rev-vdW-DF2": -5.98, "RPBE": -5.41}, {"member": "2, (*Ge)GeF₃, bond to *Ge (a back bond)", "note": "Its own record lists a doubt. Earlier steps left its group in a pit, and the value includes the relief of any strain there.", "r²SCAN+rVV10": -5.51, "HSE06-D3(BJ)": -5.42, "rev-vdW-DF2": -5.19, "RPBE": -5.67}], "agreement": {"margin": 0.03, "all methods but RPBE": {"on_each_member's_sign": {"agree": 4, "disagree": 0}, "on_each_pair's_order": {"agree": 6, "disagree": 0}}, "all methods": {"on_each_member's_sign": {"agree": 4, "disagree": 0}, "on_each_pair's_order": {"agree": 3, "disagree": 2, "too_close_to_tell": 1}}, "HSE06-D3(BJ) against r²SCAN+rVV10": {"on_each_member's_sign": {"agree": 4, "disagree": 0}, "on_each_pair's_order": {"agree": 6, "disagree": 0}, "mean_difference": 0.227, "mean_absolute_difference_as_percent_of_the_mean_size": 3.7, "mean_absolute_difference_in_changes_between_members_as_percent_of_their_mean_size": 17.9}, "rev-vdW-DF2 against r²SCAN+rVV10": {"on_each_member's_sign": {"agree": 4, "disagree": 0}, "on_each_pair's_order": {"agree": 6, "disagree": 0}, "mean_difference": 0.352, "mean_absolute_difference_as_percent_of_the_mean_size": 5.7, "mean_absolute_difference_in_changes_between_members_as_percent_of_their_mean_size": 6.0}, "RPBE against r²SCAN+rVV10": {"on_each_member's_sign": {"agree": 4, "disagree": 0}, "on_each_pair's_order": {"agree": 3, "disagree": 2, "too_close_to_tell": 1}, "mean_difference": 0.675, "mean_absolute_difference_as_percent_of_the_mean_size": 12.3, "mean_absolute_difference_in_changes_between_members_as_percent_of_their_mean_size": 93.5}}}]}